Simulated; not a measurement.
{"formula": "Sc2WO6", "space_group": "P4_2/mnm", "property": "vacancy", "of": {"defect": "Sc vacancy", "charge": 0}, "method": {"name": "r²SCAN supercell, relaxed in a fixed cell", "program": "dft", "known_error": "In 25 pure metals the vacancy's energy was 0.3 eV from the measured one on average and up to 1.1 eV off, and five vacancies other than O's in compounds with a gap were 0.2 to 1.1 eV too low; no alloy or metallic compound was checked, and of magnetic compounds only two oxides, whose O vacancies were 0.3 and 0.9 eV too high."}, "notes": ["It is in a supercell of 90 atoms that repeats every 10.5 Å.", "In the compound the chemical potential of Sc is at most its element's, and wherever it is lower, the vacancy costs less by as much.", "Only the neutral defect was calculated, though in a crystal with a gap a charged one may cost less.", "The values leave out spin–orbit coupling.", "The remaining notes are on the crystal's structure and ground state.", "The gap in r²SCAN is typically 20 to 30% too narrow, by our tests.", "With spin–orbit coupling a gap in r²SCAN is usually too narrow, so it needn't be nearer the real one than the gap without."], "values": {"formation_energy_with_its_atom_put_in_its_element_eV": 12.98, "the_same_with_no_atom_moved_eV": 15.65, "element_as": "hcp Sc (space group P6_3/mmc, ferromagnetic in r²SCAN, unlike the real metal; the moments lower that metal by about 40 meV per Sc atom)", "change_of_net_moment_muB": 1.0}, "structure": {"cell": {"a": 4.755, "c": 9.333}, "sites": [["Sc", "4e", 0, 0, 0.3336], ["W", "2a", 0, 0, 0], ["O", "4f", 0.2875, 0.2875, 0], ["O", "8j", 0.3102, 0.3102, 0.347]], "relaxed_in": "r²SCAN", "starting_structure": "a calculated one from the Alexandria database"}, "ground_state": {"method": "r²SCAN", "program": "dft", "energy_above_hull_meV_per_atom": 9, "magnetic_order": "none"}, "notes_on_the_results": {"notes": ["Relaxing moves the nearest atoms: 6 O by between 0.95 Å inwards and 0.29 Å outwards. That counts only the distance from the site, and the whole move is up to 1.97 Å. The distances that shorten by 0.4 Å or more, to under 3.6 Å, are 1 O–O from 2.86 to 1.32 Å, 1 O–W from 4.79 to 3.24 Å, 2 O–O from 2.90 to 2.42 Å, 1 O–O from 4.22 to 3.01 Å and 2 O–O from 5.16 to 3.29 Å.", "The crystal's gap in r²SCAN is 2.91 eV, and the vacancy leaves 1.0 empty states in it, about 2.1 eV above the valence band.", "A learned potential (PET-OMat) gave DFT its first guess. It also pushed the atoms around this vacancy to look for other minima, and the lowest that it reached in that way led DFT to a higher form. Four further starting structures for DFT had a new bond between two of the vacancy's anions. One of those gave the lowest form. Also relaxed: the same site from a pushed guess, 0.06 eV higher (its largest move is O's 1.05 Å and its shortest new contact is O–O at 1.31 Å); the same site from a starting structure with bonded anions, 0.24 eV higher (its largest move is O's 1.41 Å and its shortest new contact is O–O at 1.32 Å); the same site from its first guess, 0.49 eV higher (its largest move is O's 0.18 Å); the same site from a starting structure with bonded anions, 0.64 eV higher.", "The remaining notes are on the crystal's structure and ground state.", "The crystal lies 9 meV per atom above another structure of this formula, one built by analogy with a form of Sc₂TeO₆, in space group P321."]}, "run_times": {"this_property": ["The learned potential PET-OMat, relaxations of a supercell with a vacancy (89 atoms, 1 defect position): 87 s on 16 vCPUs (Intel Xeon).", "r²SCAN relaxation in a fixed cell, 13 runs (8 k-points): from 51 s (89 atoms, 6 steps) to 3.6 min (89 atoms, spin-polarised, 11 steps) on 16 vCPUs (AMD EPYC), summing to 21 min.", "r²SCAN single point, 16 runs (89 atoms, spin-polarised): from 47 s (8 k-points) to 2.4 min (18 k-points) on 16 vCPUs (AMD EPYC), summing to 20 min.", "r²SCAN single point, 2 runs (18 atoms): 14 s (40 k-points) and 23 s (90 k-points) on 4 vCPUs (AMD EPYC).", "Together these used 11 vCPU-hours.", "Its runs, timed or not, include those on the perfect crystal, but not any shared ones behind its element's energy."]}}